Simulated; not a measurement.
{"fragment": "acac", "formula": "C5H7O2", "abbreviations": {"acac": "acetylacetonate, C5H7O2"}, "face": "Mo(110)", "about": "Part of a network of reactions for the thermal atomic layer deposition of Mo on itself. The slab was cut from the crystal at rev-vdW-DF2's lattice (a = 3.149 Å), and is 6.7 Å thick, with its lowest 50% of atoms held. In rev-vdW-DF2's tests of this slab with Cl, CO and an adatom, a finer k-mesh than the energies' moved an energy of adsorption by up to 0.03 eV (1.5%), a wider cell (where the site was the same) by 0.02 eV (0.8%), and more held layers by 0.02 eV (0.9%), where the percentages are of those energies' mean size. ", "method": "Plane-wave PAW DFT. rev-vdW-DF2 made the structures and vibrations, from starts that learned potentials proposed, and r²SCAN+rVV10, optB88-vdW and RPBE are single points on those structures. optB88-vdW is close kin to rev-vdW-DF2, so their agreement shows little, and RPBE has no dispersion, so it binds large fragments too weakly. A star marks what is adsorbed. Each fragment is alone in its cell on a clean face, where a film that grows is crowded and rough. Energies are electronic, with no zero-point energy unless they say so. The slab is Mo64, with its lowest 32 atoms held, in a cell of 1.12 nm² by 25 Å, with a dipole correction. Its k-mesh is 2×2 shifted for structures and 3×3 for energies, which are extrapolated from a Gaussian smearing of 0.2 eV. Each energy had a search for lower electronic states. rev-vdW-DF2's also tested for a magnet, and the other methods have spin only where it found one. Free molecules and solids were relaxed in rev-vdW-DF2 too, in cells and meshes of their own, and each method has one cutoff for them and the slab. Atoms count as bonded within 1.22 times the sum of their covalent radii plus 0.1 Å, and hollows of different stacking aren't told apart. Wavenumbers are with the slab held still, so by the reduced mass the stretch of a bond to one of its atoms is too low, by up to about half where that atom is much the lighter.", "search": "The learned potential PET-MAD relaxed 112 starts, which were made by docking it at random sites. It then tried 96 changes to the lowest. Another learned potential relaxed 144 more starts. DFT relaxed 5 of the proposed structures.", "known_errors": ["Against 9 binding energies of H, O and small molecules on Ru, Rh and Ir, derived from measurements, the mean absolute error was 0.33 eV (29% of the mean size) in rev-vdW-DF2, 0.49 (43%) in r²SCAN+rVV10, 0.33 (29%) in optB88-vdW and 0.29 (25%) in RPBE. In rev-vdW-DF2, all of them were too strong. RPBE's error is mostly that of NH₃ and two alkanes, which it binds too weakly or not at all. In rev-vdW-DF2, 7 differences between them of over 0.2 eV (0.61 on average) were 25% off, and 100% had the right sign. So rev-vdW-DF2 missed our pass mark (0.2 eV and 25%, with differences under 50% off and 85% right in sign). Trends between faces are barely tested. No measured case had a halogen, a precursor or a large ligand, or was on Mo or a compound.", "A random 75 early fragments were searched again, about three times as hard and from another seed. In rev-vdW-DF2 that found a state over 0.1 eV lower (3% of a mean formation energy) in 6 of them, by at most 0.8 eV. The larger ones among them had had about 50 to 65 starts on PET-MAD, where later ones have 112."], "formation_energy_eV": {"reaction": "5 CH4(g) + 2 H2O(g) → acac* + 8.5 H2(g)", "rev-vdW-DF2": 2.21, "r²SCAN+rVV10": 2.62, "optB88-vdW": 2.09, "RPBE": 4.81, "range": "2.72 eV, 93% of their mean size (0.53 eV without RPBE)", "signs": "agree"}, "in_rev-vdW-DF2": {"bonded": "C to 1 Mo (×2); O to 2 Mo (×2); C to 2 Mo", "bonds_to_the_slab_Å": {"C5–Mo(s)": [2.22], "O6–Mo(s)": [2.11, 2.17], "C7–Mo(s)": [2.46, 2.62], "C9–Mo(s)": [2.22], "O14–Mo(s)": [2.09, 2.14]}, "own_bonds_Å": {"C1–C5": 1.51, "C5–O6": 1.41, "C5–C7": 1.46, "C7–C9": 1.46, "C9–C10": 1.51, "C9–O14": 1.42}, "bader_charge_e": -1.63, "bader_charges_e": {"C1": 0.04, "C5": 0.29, "O6": -1.08, "C7": -0.21, "C9": 0.27, "C10": 0.04, "O14": -1.07}, "work_function_eV": {"clean": 4.84, "with_it": 4.24}, "d_band_centre_of_the_bonded_atoms_when_clean_eV": -0.21, "largest_move_of_a_slab_atom_Å": 0.19, "wavenumbers_cm-1": "86 104 134 139 190 210 235 240 267 271 360 382 405 470 502 541 636 773 785 851 910 979 1000 1011 1049 1118 1182 1217 1347 1349 1377 1399 1415 1427 1429 2883 2906 2934 2978 3019 3023 3052", "poses_and_their_eV_above_it_on_the_structures_mesh": [["C to 1 Mo (×2); O to 2 Mo (×2); C to 2 Mo", 0.0], ["C to 2 Mo (×3); O to 2 Mo; O to 3 Mo", 0.03]], "structure_Å": "C1 0.00 0.00 3.11; H2 0.99 0.43 3.32; H3 0.14 -1.03 2.75; H4 -0.58 -0.05 4.05; C5 -0.74 0.83 2.09; O6 -1.95 0.22 1.66; C7 -0.70 2.28 2.20; H8 0.16 2.62 2.77; C9 -1.76 3.27 2.11; C10 -1.93 4.24 3.26; H11 -0.96 4.70 3.51; H12 -2.63 5.04 2.99; H13 -2.31 3.72 4.15; O14 -3.00 2.78 1.62; Mo(s) 0.04 1.30 0.07; Mo(s) -1.89 -1.26 0.08; Mo(s) -2.96 1.26 0.13; Mo(s) -0.96 3.85 0.12; Mo(s) -3.82 3.88 0.04"}, "run_times": ["a search for a fragment's poses with the learned potential PET-MAD (78 atoms): 372 s on 16 vCPUs (AMD EPYC).", "relaxations with a learned potential, and not DFT (78 atoms): 16 s on one shared H100.", "rev-vdW-DF2 relaxation of a slab, 6 runs (64 to 78 atoms): 29 to 188 s each on 16 vCPUs (AMD EPYC).", "rev-vdW-DF2 single point on a slab, with a search for lower electronic states, 4 runs (64 to 78 atoms): 20 to 461 s each on 16 vCPUs (AMD EPYC).", "r²SCAN+rVV10 single point on a slab, with a search for lower electronic states, 2 runs (64 to 78 atoms): 166 to 196 s each on 16 vCPUs (AMD EPYC).", "optB88-vdW single point on a slab, with a search for lower electronic states, 2 runs (64 to 78 atoms): 41 to 78 s each on 16 vCPUs (AMD EPYC).", "RPBE single point on a slab, with a search for lower electronic states, 2 runs (64 to 78 atoms): 45 to 71 s each on 16 vCPUs (AMD EPYC).", "rev-vdW-DF2 force constants of an adsorbate by finite differences in the DFT code, 3 runs (78 atoms): 581 to 725 s each on 16 vCPUs (AMD EPYC)."]}